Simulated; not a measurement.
{"formula": "Ba2AlBiAs", "space_group": "P2_1/m", "property": "electric field gradients and quadrupole couplings", "method": {"name": "r²SCAN+rVV10", "program": "dft", "known_error": "In our tests on 74 crystals, 83 quadrupole couplings of various elements lay typically 10% from the measured ones, and within 25% four times in five, though small ones can be far off."}, "notes": ["The gradients are for atoms at rest. Vzz is the tensor's principal value of largest size. A coupling is the size of eQVzz/h, for the isotope's tabulated quadrupole moment Q (Stone, IAEA, INDC(NDS)-0833, 2021, and for Bi arXiv:2503.19488). A site's number counts its element's sites in the structure's order. The gradients are calculated with harder PAW data than usual, which can change the gradients at elements other than Bi by about a tenth.", "Spin–orbit coupling is left out, which can move the gradients at and beside Bi. In our tests it moved some heavy elements' by next to nothing, and Bi's in Bi₂Se₃ by over half."], "caution": "Some of these results are doubtful; see the notes after them.", "values": {"sites": {"Ba1": {"Vzz_1e21_V_per_m2": 9.74, "asymmetry": 0.15, "isotope": "137Ba", "quadrupole_coupling_size_MHz": 55.6, "highest_NQR_line_MHz": 27.9}, "Ba2": {"Vzz_1e21_V_per_m2": 3.44, "asymmetry": 0.84, "isotope": "137Ba", "quadrupole_coupling_size_MHz": 19.6, "highest_NQR_line_MHz": 10.9}, "Al": {"Vzz_1e21_V_per_m2": -2.29, "asymmetry": 0.05, "isotope": "27Al", "quadrupole_coupling_size_MHz": 8.13, "highest_NQR_line_MHz": 2.44}, "Bi": {"Vzz_1e21_V_per_m2": 34.9, "asymmetry": 0.51, "Vzz_axis": "along b", "isotope": "209Bi", "quadrupole_coupling_size_MHz": 356, "highest_NQR_line_MHz": 58.1}, "As": {"Vzz_1e21_V_per_m2": -8.47, "asymmetry": 0.87, "isotope": "75As", "quadrupole_coupling_size_MHz": 63.7, "highest_NQR_line_MHz": 35.7}}}, "structure": {"cell": {"a": 7.767, "b": 4.693, "c": 10.407, "beta": 107.27}, "sites": [["Ba", "2e", 0.2114, 0.25, 0.3976], ["Ba", "2e", 0.2458, 0.25, 0.9803], ["Al", "2e", 0.5169, 0.25, 0.739], ["Bi", "2e", 0.6857, 0.25, 0.2988], ["As", "2e", 0.8339, 0.25, 0.8256]], "relaxed_in": "r²SCAN+rVV10", "starting_structure": "a calculated one from the Alexandria database"}, "ground_state": {"method": "r²SCAN+rVV10", "program": "dft", "energy_above_hull_meV_per_atom": 108, "magnetic_order": "none"}, "notes_on_the_results": {"notes": ["By Löwdin's projections, Bi's p orbital along the axis of Vzz holds 1.05 electrons, and the two across it 1.29 each on average. These counts move charge from anions to cations, so they compare only between sites with like neighbours, and to about 0.03 electron. In our tests such counts followed large changes of a gradient, but not always those of about 10%.", "At Ba1, Ba2, Al and As, a coarser mesh of k-points may change the gradient by up to a quarter, or by 0.04 × 10²¹ V/m² where it is small.", "Where the asymmetry is near 1, Vzz's sign and axis say little."]}, "run_times": {"this_property": ["r²SCAN+rVV10 single point with electric field gradients, 2 runs (10 atoms, 800 eV cutoff): 54 s (528 k-points) and 2.1 min (1,134 k-points) on 16 vCPUs (AMD EPYC).", "r²SCAN+rVV10 single point (10 atoms, 270 k-points): 24 s on 16 vCPUs (Intel Xeon).", "Together these used 55 vCPU-minutes."]}}